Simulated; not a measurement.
{"formula": "SnP2O6", "space_group": "Cc", "property": "orbital make-up of the electronic states", "method": {"name": "r²SCAN, with Löwdin's projections of the states", "program": "our DFT code", "known_error": "In our tests on 61 crystals, our DFT code and VASP agreed within 0.05 eV on a centre and 1 point on a share nine times in ten, but another choice of orbitals often changes a share by 10 to 60% of itself, and typically moves a centre by 0.1 eV, or by 0.3 for an early metal's d and 0.7 for a metal's p."}, "notes": ["Our DFT code projects the states on free atoms' orbitals, made orthogonal by Löwdin's method, and our own script averages over energy, so counts and shares are approximate.", "A shell's centre is the mean energy of the middle 80% of its filled states, over all its element's atoms, and its marks are the means around their 10% and 90% points. Its count includes its share of the bonds, so a formally empty shell has one too.", "Energies are from the valence-band top, and states are counted down to −12 eV, or −17 for Sn 5s. A shell may have gaps between its marks, so its centre is a mean and needn't be a level. Weight in a distant band can pull a mark far out, and the centre too.", "The shares of the highest filled and the lowest empty state are means over any states that are degenerate with them. Those within 0.3 eV can differ, since a flatter band nearby can outweigh that state.", "The rest of the states lies in shells that aren't named, such as most elements' outer s, or in no orbital, as between the atoms.", "These states are calculated without spin–orbit coupling, which would split Sn 5p.", "The remaining notes are on the crystal's structure and ground state.", "The gap in r²SCAN is typically 20 to 30% too narrow, by our tests."], "caution": "Some of these results are doubtful; see the notes after them.", "structure": {"cell": {"a": 12.898, "b": 6.93, "c": 8.568, "beta": 126.88}, "sites": [["Sn", "4a", 0, 0.1336, 0], ["P", "4a", 0.0762, 0.3701, 0.6307], ["P", "4a", 0.2125, 0.3552, 0.4517], ["O", "4a", 0.0268, 0.1739, 0.6203], ["O", "4a", 0.1335, 0.1961, 0.3103], ["O", "4a", 0.1542, 0.4387, 0.8542], ["O", "4a", 0.1994, 0.3562, 0.6237], ["O", "4a", 0.3547, 0.3541, 0.5487], ["O", "4a", 0.4867, 0.0241, 0.4964]], "relaxed_in": "r²SCAN", "starting_structure": "a calculated one from the Open Quantum Materials Database"}, "values": {"filled_shells": {"Sn 5s": {"electrons_per_atom": 1.8, "centre_eV": -2.98, "lower_mark_eV": -8.4, "upper_mark_eV": -0.2}, "Sn 5p": {"electrons_per_atom": 1.0, "centre_eV": -3.77, "lower_mark_eV": -7.3, "upper_mark_eV": -0.3}, "P 3p": {"electrons_per_atom": 1.1, "centre_eV": -6.54, "lower_mark_eV": -10.3, "upper_mark_eV": -2.9}, "O 2p": {"electrons_per_atom": 4.9, "centre_eV": -4.05, "lower_mark_eV": -8.0, "upper_mark_eV": -1.8}}, "shares_within_0.3_eV_of_the_valence_band_top_percent": {"Sn 5s": 43, "O 2p": 39, "Sn 5p": 11, "P 3p": 2, "the rest": 4}, "shares_within_0.3_eV_of_the_conduction_band_bottom_percent": {"Sn 5p": 78, "O 2p": 7, "P 3p": 1, "the rest": 13}, "shares_of_the_highest_filled_state_percent": {"Sn 5s": 42, "O 2p": 42, "Sn 5p": 12, "P 3p": 1, "the rest": 3}, "shares_of_the_lowest_empty_state_percent": {"Sn 5p": 79, "O 2p": 8, "P 3p": 1, "the rest": 13}}, "ground_state": {"method": "r²SCAN", "program": "our DFT code", "energy_above_hull_meV_per_atom": 27, "magnetic_order": "none"}, "notes_on_the_results": {"notes": ["What a shell has below the lowest energy that is counted, as in the 2s bands of N, O and F, is left out, so its count can be short. That limit may run through a band here, so the marks and centres of P 3p may depend on it.", "The remaining notes are on the crystal's structure and ground state.", "Another structure of this formula, one from the Materials Project in space group Pbca, lies 12 meV per atom below the crystal."]}, "run_times": {"this_property": ["Our DFT code, r²SCAN single point with density of states (18 atoms, 5×5×5 k-mesh, 10×10×10 k-mesh for the density of states): 81 s on 16 vCPUs (Intel Xeon)."]}}